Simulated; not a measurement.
{"formula": "YWN3", "space_group": "R3c", "property": "phonon spectrum", "method": {"name": "harmonic phonons by finite displacements in r²SCAN", "program": "The DFT code for the forces and phonopy 4.13 for the interpolation, with our own scripts for the force constants and sums", "known_error": "In our tests of r²SCAN on insulators without moments, the highest optical frequency at Γ, without any longitudinal shift, was typically 1.3% from the measured one (91 crystals) and the entropy at 298 K 1.2% (62), with nine in ten within about 6 and 4%, but one soft polar mode was 30% too low."}, "notes": ["The force constants are from frozen waves at 4 distinct wavevectors, on a superlattice that is at least 11 Å across.", "The LO–TO splitting is from Born charges and ε∞ found by perturbation theory with r²SCAN.", "The sums over the modes are given whether or not the crystal survives to each temperature, and leave out anharmonicity and thermal expansion.", "An instability between the calculated wavevectors could be missed, as could a weak one to a uniform strain.", "The Debye temperature is that of a Debye spectrum with the same mean frequency, and can lie far from the usual one, which rests on the sound waves.", "Wavevectors q are in the reciprocal axes of the conventional cell.", "The values leave out spin–orbit coupling.", "The remaining notes are on the crystal's structure and ground state.", "The gap in r²SCAN is typically 20 to 30% too narrow, by our tests.", "With spin–orbit coupling a gap in r²SCAN is usually too narrow, so it needn't be nearer the real one than the gap without."], "caution": "Some of these results are doubtful; see the notes after them.", "values": {"has_imaginary_modes": false, "highest_frequency_cm-1": 984, "optical_frequencies_at_gamma_cm-1": [130, 130, 145, 150, 176, 176, 182, 182, 238, 238, 243, 282, 282, 343, 370, 384, 384, 387, 522, 522, 527, 677, 677, 727, 727, 765, 984], "frequencies_at_zone_boundary_cm-1": {"q = (1/2, 0, 1/2)": [83, 83, 96, 96, 120, 120, 167, 167, 187, 187, 201, 201, 284, 284, 323, 323, 378, 378, 429, 429, 474, 474, 530, 530, 701, 701, 750, 750, 926, 926], "q = (0, 1/2, 1)": [84, 94, 104, 104, 127, 133, 140, 151, 172, 188, 224, 226, 250, 311, 361, 364, 375, 405, 411, 425, 458, 466, 523, 541, 657, 675, 704, 755, 916, 952], "q = (0, 0, 3/2)": [90, 90, 90, 90, 131, 131, 188, 188, 188, 188, 190, 190, 277, 277, 277, 277, 381, 381, 477, 477, 477, 477, 514, 514, 698, 698, 698, 698, 927, 927]}, "dispersion_cm-1": {"(ζ, 0, 0)": {"ζ = 0": [0, 0, 0, 130, 145, 150, 154, 176, 177, 182, 189, 238, 239, 243, 282, 343, 355, 370, 384, 387, 510, 522, 527, 537, 677, 723, 727, 765, 850, 984], "ζ = 3/4*": [43, 88, 99, 128, 132, 144, 153, 156, 173, 196, 204, 214, 275, 284, 304, 339, 381, 394, 413, 423, 476, 491, 524, 535, 677, 705, 706, 734, 907, 948], "ζ = 3/2": [84, 94, 104, 104, 127, 133, 140, 151, 172, 188, 224, 226, 250, 311, 361, 364, 375, 405, 411, 425, 458, 466, 523, 541, 657, 675, 704, 755, 916, 952]}, "(ζ, ζ, 0)": {"ζ = 0": [0, 0, 0, 130, 145, 150, 154, 176, 177, 182, 189, 238, 239, 243, 282, 343, 355, 370, 384, 387, 510, 522, 527, 537, 677, 723, 727, 765, 850, 984], "ζ = 1/3*": [88, 95, 102, 106, 116, 122, 137, 150, 200, 202, 211, 212, 281, 302, 336, 364, 386, 392, 413, 423, 452, 466, 528, 532, 671, 699, 723, 753, 929, 934], "ζ = 1/2": [84, 94, 104, 104, 127, 133, 140, 151, 172, 188, 224, 226, 250, 311, 361, 364, 375, 405, 411, 425, 458, 466, 523, 541, 657, 675, 704, 755, 916, 952]}, "(0, 0, ζ)": {"ζ = 0": [0, 0, 0, 130, 130, 145, 164, 176, 176, 182, 182, 238, 238, 243, 282, 282, 364, 384, 384, 387, 487, 522, 522, 527, 677, 677, 727, 727, 851, 984], "ζ = 3/4*": [32, 32, 103, 128, 128, 134, 156, 182, 182, 186, 186, 231, 250, 250, 286, 286, 372, 385, 419, 419, 496, 512, 512, 526, 680, 680, 720, 720, 875, 970], "ζ = 3/2": [90, 90, 90, 90, 131, 131, 188, 188, 188, 188, 190, 190, 277, 277, 277, 277, 381, 381, 477, 477, 477, 477, 514, 514, 698, 698, 698, 698, 927, 927]}}, "density_of_states": {"bin_width_cm-1": 50, "percent_of_modes": [1, 8, 14, 11, 7, 6, 6, 9, 6, 6, 7, 0, 0, 5, 6, 2, 0, 1, 4, 1]}, "mean_frequency_cm-1": 375, "mean_frequency_by_element_cm-1": {"Y": 156, "W": 178, "N": 514}, "debye_temperature_of_the_mean_frequency_K": 720, "widest_gap_cm-1": 115, "branch_groups": [{"branches": 24, "range_cm-1": [0, 542], "kinetic_energy_percent": {"N": 51, "Y": 25, "W": 24}}, {"branches": 4, "range_cm-1": [657, 769], "kinetic_energy_percent": {"N": 96}}, {"branches": 2, "range_cm-1": [850, 984], "kinetic_energy_percent": {"N": 98}}], "zero_point_energy_meV_per_atom": 69.8, "vibrational_free_energy_meV_per_atom": {"50 K": 70, "100 K": 68, "200 K": 58, "298 K": 41, "600 K": -47, "1000 K": -218}, "vibrational_entropy_J_per_K_mol_atoms": {"50 K": 1.5, "100 K": 5.4, "200 K": 13.4, "298 K": 20.1, "600 K": 34.8, "1000 K": 46.9}, "isochoric_heat_capacity_J_per_K_mol_atoms": {"50 K": 3.3, "100 K": 8.3, "200 K": 14.9, "298 K": 18.6, "600 K": 22.8, "1000 K": 24.1}, "isochoric_specific_heat_at_298_K_J_per_g_K": 0.296, "mean_on_site_force_constant_N_per_m": {"Y": 156, "W": 516, "N": 257}, "rms_displacement_along_one_axis_at_298_K_Å": null, "rms_displacement_along_one_axis_at_0_K_Å": null, "rms_displacement_by_axis_at_298_K_Å": null}, "structure": {"cell": {"a": 5.544, "c": 13.78}, "sites": [["Y", "6a", 0, 0, 0], ["W", "6a", 0, 0, 0.2412], ["N", "18b", 0.0857, 0.3364, 0.3018]], "relaxed_in": "r²SCAN", "starting_structure": "a calculated one from the Materials Project"}, "ground_state": {"method": "r²SCAN", "program": "dft", "energy_above_hull_meV_per_atom": 46, "magnetic_order": "none"}, "notes_on_the_results": {"notes": ["No mode is imaginary at the wavevectors that were calculated. Between them the interpolation dips to 27i cm⁻¹ in a few modes, which is probably its own error. Calculated directly at q = (1/8, 0, 1/2), where it gave 27i, the lowest mode is 24 cm⁻¹.", "The optical frequencies at Γ are without the shift of the longitudinal modes, which takes none above the highest.", "The zone's boundary is listed only where a wave doubles the cell. The softest mode there has 49% of its kinetic energy on W, 40% on Y and 11% on N, and moves the atoms mostly perpendicular to c. Y moves furthest.", "The displacements are unsettled and may be far off, and the sums at 50 to 200 K are less sure than the rest, since they rest on the longest waves, which the interpolation makes too soft.", "The dispersion's lines are in the reciprocal axes of the conventional cell, and run from Γ up to the wave that doubles the primitive cell. A point with * is interpolated, which is least sure for the lowest branches, and can make a real mode imaginary. At ζ = 0 the longitudinal modes have their shift for that direction. Here the interpolation may well make the lowest modes too soft.", "The remaining notes are on the crystal's structure and ground state.", "The crystal lies 46 meV per atom above another structure of this formula, one from our own calculations in space group Pnma."]}, "run_times": {"this_property": ["r²SCAN single point, 12 runs (10 atoms): from 14 s to 28 s (both of those: 6×6×6 k-mesh) on 4 vCPUs (AMD EPYC), summing to 4.8 min.", "r²SCAN single point, 50 runs: from 10 s (20 atoms, 108 k-points) to 74 s (80 atoms, 24 k-points) on 16 vCPUs (AMD EPYC), summing to 20 min.", "r²SCAN DFPT permittivity and Born charges with their ground state (10 atoms, 5×5×5 k-mesh, further k-points of its own for the field's response): 14 s on 16 vCPUs (AMD EPYC).", "phonopy, phonon spectrum and thermal properties from given force constants (10 atoms): 4 s on 4 vCPUs (Intel Xeon).", "phonopy, phonon density of states from given force constants (10 atoms): 2 s on 4 vCPUs (Intel Xeon).", "phonopy, phonon dispersion from given force constants (10 atoms): 1 s on 4 vCPUs (Intel Xeon).", "Together these used 5.6 vCPU-hours."]}}